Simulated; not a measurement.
{"formula": "BaBr2", "space_group": "P-62m", "property": "electric field gradients and quadrupole couplings", "method": {"name": "r²SCAN+rVV10", "program": "dft", "known_error": "In our tests on 74 crystals, 83 quadrupole couplings of various elements lay typically 10% from the measured ones, and within 25% four times in five, though small ones can be far off."}, "notes": ["The gradients are for atoms at rest. Vzz is the tensor's principal value of largest size. A coupling is the size of eQVzz/h, for the isotope's tabulated quadrupole moment Q (Stone, IAEA, INDC(NDS)-0833, 2021). A site's number counts its element's sites in the structure's order.", "The remaining notes are on the crystal's structure and ground state.", "The gap of a halide in r²SCAN+rVV10 is typically 25 to 35% too narrow, by our tests."], "values": {"sites": {"Ba1": {"Vzz_1e21_V_per_m2": -5.25, "asymmetry": 0.0, "isotope": "137Ba", "quadrupole_coupling_size_MHz": 30.0, "highest_NQR_line_MHz": 15.0}, "Ba2": {"Vzz_1e21_V_per_m2": 7.34, "asymmetry": 0.0, "isotope": "137Ba", "quadrupole_coupling_size_MHz": 41.9, "highest_NQR_line_MHz": 20.9}, "Br1": {"Vzz_1e21_V_per_m2": -6.9, "asymmetry": 0.77, "Vzz_axis": "at right angles to c (towards a neighbouring Ba)", "isotope": "79Br", "quadrupole_coupling_size_MHz": 51.5, "highest_NQR_line_MHz": 28.2}, "Br2": {"Vzz_1e21_V_per_m2": 1.96, "asymmetry": 0.74, "Vzz_axis": "at right angles to c", "isotope": "79Br", "quadrupole_coupling_size_MHz": 14.6, "highest_NQR_line_MHz": 7.94}}}, "structure": {"cell": {"a": 8.482, "c": 4.826}, "sites": [["Ba", "1a", 0, 0, 0], ["Ba", "2d", "1/3", "2/3", 0.5], ["Br", "3f", 0.4093, 0, 0], ["Br", "3g", 0.7435, 0, 0.5]], "relaxed_in": "r²SCAN+rVV10", "starting_structure": "a calculated one from the Materials Cloud three-dimensional crystals database, as copied in the data set Massive Atomic Diversity"}, "ground_state": {"method": "r²SCAN+rVV10", "program": "dft", "energy_above_hull_meV_per_atom": 0, "magnetic_order": "none"}, "notes_on_the_results": {"notes": ["By Löwdin's projections, Br1's p orbital along the axis of Vzz holds 1.85 electrons, and the two across it 1.81 each on average; Br2's p orbital along the axis of Vzz holds 1.79 electrons, and the two across it 1.82 each on average. These counts move charge from anions to cations, so they compare only between sites with like neighbours, and to about 0.03 electron. In our tests an imbalance of under 0.2 electron followed the gradient poorly."]}, "run_times": {"this_property": ["r²SCAN+rVV10 single point with electric field gradients (9 atoms, 200 k-points): 16 s on 4 vCPUs (AMD EPYC).", "r²SCAN+rVV10 single point (9 atoms, 200 k-points): 22 s on 4 vCPUs (AMD EPYC).", "Together these used 2.5 vCPU-minutes."]}}